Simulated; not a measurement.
{"formula": "MnFe2Co3", "space_group": "P4/mmm", "property": "optical response and colour of a metal", "method": {"name": "r²SCAN", "program": "dft", "known_error": "In our tests on 21 metals, its reflectance near 633 nm missed the measured one by 4 percentage points in the median, but by 19 to 28 in copper, TiN and AuAl₂, and in an earlier test by 38 in VN."}, "notes": ["The spectrum is that of independent particles, without local fields or spin–orbit coupling. The free electrons' damping isn't calculated, but taken as 0.1 eV. The transitions between bands are smeared by 0.1 eV, and their lifetimes, which would smooth peaks and dips, are left out.", "A reflectance is a flat surface's at normal incidence, and the colour is that of its mirror reflection in daylight. They and ε are means over polarisations. The film is free-standing and has that mean ε, and the sunlight is AM1.5G. The sphere is far smaller than the wavelength, and a value for a range is a mean over photon energy. The dip is the lowest clear local minimum from 390 to 750 nm, and its place is only rough.", "These are the figures of the magnetic order that is given, and can change much with that order. The plasma energy and colour can be far off if the moments are false.", "The lowest plasmon is taken as the first energy at which ε₁ rises through zero with an ε₂ under 2, or under 5 if that zero is sharp. The strongest peak of energy loss can lie far higher.", "The remaining notes are on the crystal's structure and ground state.", "r²SCAN puts the magnetic metals Cr, Fe and Co too low in energy beside many of their compounds, so one that has been made can seem unstable, most of all where that element is among its competing phases.", "r²SCAN can give a metal moments that are too large, or that the real one lacks, and can choose the wrong order."], "values": {"unscreened_plasma_energy_of_free_electrons_eV": 4.76, "least_unscreened_plasma_energy_over_polarisations_eV": 4.65, "polarisation_of_plasmon_and_onset": "along c", "lowest_plasmon_eV": 7.2, "interband_onset_eV": null, "reflectance_percent": {"450 nm": 52, "550 nm": 53, "633 nm": 55, "650 nm": 55}, "permittivity_at_633_nm": {"ε1": 2.1, "ε2": 23}, "dip_in_reflectance": {"wavelength_nm": 460, "reflectance_percent": 52}, "interband_ε2": {"0.5 eV": 34, "0.75 eV": 24, "1 eV": 25, "1.25 eV": 25, "1.5 eV": 32, "2 eV": 23, "3 eV": 20, "5 eV": 5.6}, "colour_CIELAB": {"L*": 78, "a*": 1, "b*": 1, "C*": 1}, "sunlight_absorbed_by_an_opaque_piece_percent": 42, "daylight_through_a_10_nm_film_percent": 20, "width_of_hyperbolic_range_eV": 0.0, "absorption_of_a_small_sphere_in_water_um2_per_um3": {"400 to 700 nm": 12, "700 to 1350 nm": 4.7}, "mean_interband_ε2_from_800_to_2500_nm": 27}, "structure": {"cell": {"a": 2.841, "c": 8.556}, "sites": [["Mn", "1a", 0, 0, 0], ["Fe", "2g", 0, 0, 0.3335], ["Co", "1d", 0.5, 0.5, 0.5], ["Co", "2h", 0.5, 0.5, 0.1752]], "relaxed_in": "r²SCAN", "starting_structure": "a calculated one from the Alexandria database"}, "ground_state": {"method": "r²SCAN", "program": "dft", "energy_above_hull_meV_per_atom": 2, "magnetic_order": "ferromagnetic"}, "notes_on_the_results": {"notes": ["The free electrons' plasma energy is 4.76 eV (4.7 across c and 5.0 along c). The plasmon is given for light polarised along c, since no other principal axis has a lower one. That polarisation's ε₁ first rises through zero at 0.96 eV, but with an ε₂ of 24 that is too damped to count as a plasmon. The lowest zero that is sharp, or has little loss, is the plasmon at 7.20 eV. By axis, the lowest plasmons are: none under 8 eV (a zero at 1.02 eV is too damped) across c and 7.20 eV (a zero at 0.96 eV is too damped) along c.", "Up to 8 eV, the mean ε₂ of the transitions between bands has a local peak of 32 at 1.5 eV. For light polarised along c, the ε₂ of the transitions between bands is already over 1 at 0.3 eV, the lowest energy that is looked at, so no onset is given. A clear window, in which it stays under 1 just above the plasmon, is looked for only where the plasmon lies under 5 eV.", "The absorption of a small sphere of it in water has no strong, clear peak between 0.5 and 5 eV, but rises to 90 μm² per μm³ by 5 eV. The sphere's plasmon needs ε₁ near −3.5 and a small ε₂.", "From 1.59 eV to 1.85 eV, ε₁ is negative for one polarisation and positive for another, and that is the widest of several such stretches. But to count as hyperbolic it has to be larger in size than ε₂ in both, and no such range is 0.05 eV wide. Within that stretch it comes nearest at 1.64 eV, where ε is 1.6 + 29i across c and −1.8 + 30i along c."]}, "run_times": {"this_property": ["r²SCAN single point with independent-particle optics (6 atoms, 1,152 k-points, 54 empty bands, spin-polarised): 24 min on 4 vCPUs (AMD EPYC)."]}}